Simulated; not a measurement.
{"formula": "Sc3Bi", "space_group": "I4/mmm", "property": "orbital make-up of the electronic states", "method": {"name": "r²SCAN, with Löwdin's projections of the states", "program": "our DFT code", "known_error": "In our tests on 61 crystals, our DFT code and VASP agreed within 0.05 eV on a centre and 1 point on a share nine times in ten, but another choice of orbitals often changes a share by 10 to 60% of itself, and typically moves a centre by 0.1 eV, or by 0.3 for an early metal's d and 0.7 for a metal's p."}, "notes": ["Our DFT code projects the states on free atoms' orbitals, made orthogonal by Löwdin's method, and our own script averages over energy, so counts and shares are approximate.", "A shell's centre is the mean energy of the middle 80% of its filled states, over all its element's atoms, and its marks are the means around their 10% and 90% points. Its count includes its share of the bonds, so a formally empty shell has one too.", "Energies are from the Fermi level, and states are counted down to −17 eV. A shell may have gaps between its marks, so its centre is a mean and needn't be a level. Weight in a distant band can pull a mark far out, and the centre too.", "Densities of states are of both spins, and are converged to about 5%, except beside narrow peaks and in dips. Those at the Fermi level are averaged over about 0.1 eV, so beside a steep edge they take in its tail.", "The rest of the states lies in shells that aren't named, such as most elements' outer s, or in no orbital, as between the atoms. Most metals' empty p shells aren't projected on, so their neighbours' counts and shares take in part of that weight.", "The d shell of Sc is wide enough to take in part of the neighbours' states, so its weight in the filled states and at the Fermi level can be too high.", "These states are calculated without spin–orbit coupling, which would split Bi 6p.", "The remaining notes are on the crystal's structure and ground state.", "r²SCAN can give a metal moments that are too large, or that the real one lacks, and can choose the wrong order."], "structure": {"cell": {"a": 4.377, "c": 10.01}, "sites": [["Sc", "2a", 0, 0, 0], ["Sc", "4d", 0, 0.5, 0.25], ["Bi", "2b", 0, 0, 0.5]], "relaxed_in": "r²SCAN", "starting_structure": "a calculated one from the Alexandria database"}, "values": {"filled_shells": {"Sc 3d": {"electrons_per_atom": 1.9, "centre_eV": -1.25, "lower_mark_eV": -3.9, "upper_mark_eV": -0.3}, "Bi 6s": {"electrons_per_atom": 1.7, "centre_eV": -11.74, "lower_mark_eV": -12.1, "upper_mark_eV": -10.3}, "Bi 6p": {"electrons_per_atom": 3.9, "centre_eV": -3.53, "lower_mark_eV": -4.8, "upper_mark_eV": -1.9}}, "states_at_the_fermi_level_per_eV_per_atom": 0.54, "mean_states_per_eV_per_atom_in_ranges_from_the_fermi_level": {"−1.5 to 0 eV": 0.91, "−0.3 to 0 eV": 0.54, "0 to 0.3 eV": 0.75, "0 to 1.5 eV": 1.22}, "shares_at_the_fermi_level_percent": {"Sc 3d": 81, "Bi 6p": 4, "the rest": 14}, "states_at_the_fermi_level_per_eV_per_atom_of_its_element": {"Sc 3d": 0.59, "Bi 6s": 0.005, "Bi 6p": 0.092}}, "ground_state": {"method": "r²SCAN", "program": "our DFT code", "energy_above_hull_meV_per_atom": 85, "magnetic_order": "ferromagnetic"}, "notes_on_the_results": {"notes": ["Within 1.5 eV of the Fermi level the density of states, per eV and atom and averaged over about 0.1 eV, is highest (1.55) at +1.20 eV. Within 1.5 eV of the Fermi level it is lowest (0.52) at −0.10 eV."]}, "run_times": {"this_property": ["Our DFT code, r²SCAN single point with density of states (4 atoms, 9×9×9 k-mesh, 16×16×16 k-mesh for the density of states, spin-polarised): 21 s on 16 vCPUs (AMD EPYC)."]}}